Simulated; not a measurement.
{"series": "Responses to fields and strains: Fluorite oxides with 1 Mn on cation sites and 1 anion vacancy, in a cell of 32 formula units, stress-free", "what_changes": "the host", "about": "These values are gathered from the members' own records, and the series may have further members that aren't given here. A pair of members is compared in the methods that have both. The methods disagree on it if two put it in opposite orders, each by more than any stated margin, and it's otherwise too close to tell if one is within that margin. Signs are counted likewise. A percentage is null where the mean size is within the margin. Agreement between methods doesn't show that they're right.", "quantities": [{"quantity": "the polar phase's mean static permittivity", "methods_and_checks": ["DFT, for one domain at 0 K, from structures that the learned potential PET-MAD proposed. Each functional has its own relaxations. Against measurements, the static permittivity of stress-free cells in r²SCAN+rVV10 had errors of −31 to +145% (8 values) in HfO2 and its alloys and −11 to +27% (6 values) in ZrO2 and its alloys."], "members": [{"member": "Hf0.5Zr0.5O2", "r²SCAN+rVV10": 22.9, "r²SCAN": 23.6, "PBEsol": 24.3, "LDA": 22.9, "HSE06": 22.7}, {"member": "HfO2", "r²SCAN+rVV10": 20.8, "r²SCAN": 21.4, "PBEsol": 22.2, "LDA": 21.1, "HSE06": 20.7}, {"member": "ZrO2", "r²SCAN+rVV10": 24.9, "r²SCAN": 25.7, "PBEsol": 26.3, "LDA": 24.7, "HSE06": 24.7}], "agreement": {"margin": 0.2, "all methods": {"on_each_member's_sign": {"agree": 3, "disagree": 0}, "on_each_pair's_order": {"agree": 3, "disagree": 0}}, "r²SCAN against r²SCAN+rVV10": {"on_each_member's_sign": {"agree": 3, "disagree": 0}, "on_each_pair's_order": {"agree": 3, "disagree": 0}, "mean_difference": 0.7, "mean_absolute_difference_as_percent_of_the_mean_size": 3.1, "mean_absolute_difference_in_changes_between_members_as_percent_of_their_mean_size": 4.9}, "PBEsol against r²SCAN+rVV10": {"on_each_member's_sign": {"agree": 3, "disagree": 0}, "on_each_pair's_order": {"agree": 3, "disagree": 0}, "mean_difference": 1.4, "mean_absolute_difference_as_percent_of_the_mean_size": 6.1, "mean_absolute_difference_in_changes_between_members_as_percent_of_their_mean_size": 0.0}, "LDA against r²SCAN+rVV10": {"on_each_member's_sign": {"agree": 3, "disagree": 0}, "on_each_pair's_order": {"agree": 3, "disagree": 0}, "mean_difference": 0.0333, "mean_absolute_difference_as_percent_of_the_mean_size": 0.7, "mean_absolute_difference_in_changes_between_members_as_percent_of_their_mean_size": 12.2}, "HSE06 against r²SCAN+rVV10": {"on_each_member's_sign": {"agree": 3, "disagree": 0}, "on_each_pair's_order": {"agree": 3, "disagree": 0}, "mean_difference": -0.167, "mean_absolute_difference_as_percent_of_the_mean_size": 0.7, "mean_absolute_difference_in_changes_between_members_as_percent_of_their_mean_size": 2.4}}}, {"quantity": "the polar phase's e33, in C/m²", "methods_and_checks": ["DFT, for one domain at 0 K, from structures that the learned potential PET-MAD proposed. Each functional has its own relaxations. Signs are for an axis along the polarisation, as counted from the fluorite structure. This quantity wasn't checked against measurements in HfO2 or ZrO2."], "members": [{"member": "Hf0.5Zr0.5O2", "r²SCAN+rVV10": -1.35, "r²SCAN": -1.2, "PBEsol": -1.3, "LDA": -1.48, "HSE06": -1.16}, {"member": "HfO2", "r²SCAN+rVV10": -1.26, "r²SCAN": -1.15, "PBEsol": -1.22, "LDA": -1.36, "HSE06": -1.16}, {"member": "ZrO2", "r²SCAN+rVV10": -1.48, "r²SCAN": -1.3, "PBEsol": -1.41, "LDA": -1.64, "HSE06": -1.21}], "agreement": {"margin": 0.015, "all methods": {"on_each_member's_sign": {"agree": 3, "disagree": 0}, "on_each_pair's_order": {"agree": 2, "disagree": 0, "too_close_to_tell": 1}}, "r²SCAN against r²SCAN+rVV10": {"on_each_member's_sign": {"agree": 3, "disagree": 0}, "on_each_pair's_order": {"agree": 3, "disagree": 0}, "mean_difference": 0.147, "mean_absolute_difference_as_percent_of_the_mean_size": 10.8, "mean_absolute_difference_in_changes_between_members_as_percent_of_their_mean_size": 31.8}, "PBEsol against r²SCAN+rVV10": {"on_each_member's_sign": {"agree": 3, "disagree": 0}, "on_each_pair's_order": {"agree": 3, "disagree": 0}, "mean_difference": 0.0533, "mean_absolute_difference_as_percent_of_the_mean_size": 3.9, "mean_absolute_difference_in_changes_between_members_as_percent_of_their_mean_size": 13.6}, "LDA against r²SCAN+rVV10": {"on_each_member's_sign": {"agree": 3, "disagree": 0}, "on_each_pair's_order": {"agree": 3, "disagree": 0}, "mean_difference": -0.13, "mean_absolute_difference_as_percent_of_the_mean_size": 9.5, "mean_absolute_difference_in_changes_between_members_as_percent_of_their_mean_size": 27.3}, "HSE06 against r²SCAN+rVV10": {"on_each_member's_sign": {"agree": 3, "disagree": 0}, "on_each_pair's_order": {"agree": 2, "disagree": 0, "too_close_to_tell": 1}, "mean_difference": 0.187, "mean_absolute_difference_as_percent_of_the_mean_size": 13.7, "mean_absolute_difference_in_changes_between_members_as_percent_of_their_mean_size": 77.3}}}, {"quantity": "the polar phase's d33 with its plane clamped, in pm/V", "methods_and_checks": ["DFT, for one domain at 0 K, from structures that the learned potential PET-MAD proposed. Each functional has its own relaxations. Signs are for an axis along the polarisation, as counted from the fluorite structure. This quantity wasn't checked against measurements in HfO2 or ZrO2."], "members": [{"member": "Hf0.5Zr0.5O2", "r²SCAN+rVV10": -3.51, "r²SCAN": -3.11, "PBEsol": -3.52, "LDA": -3.88, "HSE06": -2.93}, {"member": "HfO2", "r²SCAN+rVV10": -3.17, "r²SCAN": -2.87, "PBEsol": -3.22, "LDA": -3.44, "HSE06": -2.86}, {"member": "ZrO2", "r²SCAN+rVV10": -3.99, "r²SCAN": -3.48, "PBEsol": -3.95, "LDA": -4.46, "HSE06": -3.12}], "agreement": {"margin": 0.05, "all methods": {"on_each_member's_sign": {"agree": 3, "disagree": 0}, "on_each_pair's_order": {"agree": 3, "disagree": 0}}, "r²SCAN against r²SCAN+rVV10": {"on_each_member's_sign": {"agree": 3, "disagree": 0}, "on_each_pair's_order": {"agree": 3, "disagree": 0}, "mean_difference": 0.403, "mean_absolute_difference_as_percent_of_the_mean_size": 11.3, "mean_absolute_difference_in_changes_between_members_as_percent_of_their_mean_size": 25.6}, "PBEsol against r²SCAN+rVV10": {"on_each_member's_sign": {"agree": 3, "disagree": 0}, "on_each_pair's_order": {"agree": 3, "disagree": 0}, "mean_difference": -0.00667, "mean_absolute_difference_as_percent_of_the_mean_size": 0.9, "mean_absolute_difference_in_changes_between_members_as_percent_of_their_mean_size": 11.0}, "LDA against r²SCAN+rVV10": {"on_each_member's_sign": {"agree": 3, "disagree": 0}, "on_each_pair's_order": {"agree": 3, "disagree": 0}, "mean_difference": -0.37, "mean_absolute_difference_as_percent_of_the_mean_size": 10.4, "mean_absolute_difference_in_changes_between_members_as_percent_of_their_mean_size": 24.4}, "HSE06 against r²SCAN+rVV10": {"on_each_member's_sign": {"agree": 3, "disagree": 0}, "on_each_pair's_order": {"agree": 3, "disagree": 0}, "mean_difference": 0.587, "mean_absolute_difference_as_percent_of_the_mean_size": 16.5, "mean_absolute_difference_in_changes_between_members_as_percent_of_their_mean_size": 68.3}}}, {"quantity": "the tetragonal phase's mean static permittivity", "methods_and_checks": ["DFT, for one domain at 0 K, from structures that the learned potential PET-MAD proposed. Each functional has its own relaxations. Against measurements, the static permittivity of stress-free cells in r²SCAN+rVV10 had errors of −31 to +145% (8 values) in HfO2 and its alloys and −11 to +27% (6 values) in ZrO2 and its alloys."], "members": [{"member": "Hf0.5Zr0.5O2", "r²SCAN+rVV10": 60.4, "r²SCAN": 68.8, "PBEsol": 67.7, "LDA": 45.4, "HSE06": 63.6}, {"member": "HfO2", "note": "In r²SCAN and PBEsol the tetragonal cell has distorted with the cell's own period, and only 33 to 66% of the Hf and Zr that could have eight bonds keep them. That can halve its permittivity. The other methods are in a less distorted form. In r²SCAN+rVV10 the tetragonal cell would deform if it were wholly free, so its permittivity is only that of a held cell. The other methods weren't tested for that. The tetragonal phase's ions don't respond linearly to fields of ±1 MV/cm in r²SCAN+rVV10, so its linear values may hold only for much smaller ones.", "PBEsol": 39.7, "LDA": 58.0}, {"member": "ZrO2", "r²SCAN+rVV10": 47.0, "r²SCAN": 55.2, "PBEsol": 50.8, "LDA": 39.6, "HSE06": 51.7}]}, {"quantity": "the monoclinic phase's mean static permittivity", "methods_and_checks": ["DFT, for one domain at 0 K, from structures that the learned potential PET-MAD proposed. Each functional has its own relaxations. Against measurements, the static permittivity of stress-free cells in r²SCAN+rVV10 had errors of −31 to +145% (8 values) in HfO2 and its alloys and −11 to +27% (6 values) in ZrO2 and its alloys."], "members": [{"member": "Hf0.5Zr0.5O2", "r²SCAN+rVV10": 18.3, "r²SCAN": 18.7, "PBEsol": 19.3, "LDA": 18.3, "HSE06": 18.0}, {"member": "HfO2", "r²SCAN+rVV10": 17.1, "r²SCAN": 17.5, "PBEsol": 18.1, "LDA": 17.3, "HSE06": 16.8}, {"member": "ZrO2", "r²SCAN+rVV10": 19.4, "r²SCAN": 19.8, "PBEsol": 20.4, "LDA": 19.3, "HSE06": 19.0}], "agreement": {"margin": 0.2, "all methods": {"on_each_member's_sign": {"agree": 3, "disagree": 0}, "on_each_pair's_order": {"agree": 3, "disagree": 0}}, "r²SCAN against r²SCAN+rVV10": {"on_each_member's_sign": {"agree": 3, "disagree": 0}, "on_each_pair's_order": {"agree": 3, "disagree": 0}, "mean_difference": 0.4, "mean_absolute_difference_as_percent_of_the_mean_size": 2.2, "mean_absolute_difference_in_changes_between_members_as_percent_of_their_mean_size": 0.0}, "PBEsol against r²SCAN+rVV10": {"on_each_member's_sign": {"agree": 3, "disagree": 0}, "on_each_pair's_order": {"agree": 3, "disagree": 0}, "mean_difference": 1.0, "mean_absolute_difference_as_percent_of_the_mean_size": 5.5, "mean_absolute_difference_in_changes_between_members_as_percent_of_their_mean_size": 0.0}, "LDA against r²SCAN+rVV10": {"on_each_member's_sign": {"agree": 3, "disagree": 0}, "on_each_pair's_order": {"agree": 3, "disagree": 0}, "mean_difference": 0.0333, "mean_absolute_difference_as_percent_of_the_mean_size": 0.5, "mean_absolute_difference_in_changes_between_members_as_percent_of_their_mean_size": 13.0}, "HSE06 against r²SCAN+rVV10": {"on_each_member's_sign": {"agree": 3, "disagree": 0}, "on_each_pair's_order": {"agree": 3, "disagree": 0}, "mean_difference": -0.333, "mean_absolute_difference_as_percent_of_the_mean_size": 1.8, "mean_absolute_difference_in_changes_between_members_as_percent_of_their_mean_size": 4.3}}}]}